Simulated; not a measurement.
{"formula": "RbLaF4", "space_group": "Pnma", "property": "orbital make-up of the electronic states", "method": {"name": "r²SCAN, with Löwdin's projections of the states", "program": "our DFT code", "known_error": "In our tests on 61 crystals, our DFT code and VASP agreed within 0.05 eV on a centre and 1 point on a share nine times in ten, but another choice of orbitals often changes a share by 10 to 60% of itself, and typically moves a centre by 0.1 eV, or by 0.3 for an early metal's d and 0.7 for a metal's p."}, "notes": ["Our DFT code projects the states on free atoms' orbitals, made orthogonal by Löwdin's method, and our own script averages over energy, so counts and shares are approximate.", "A shell's centre is the mean energy of the middle 80% of its filled states, over all its element's atoms, and its marks are the means around their 10% and 90% points. Its count includes its share of the bonds, so a formally empty shell has one too.", "What a shell has below the lowest energy that is counted, as in the 2s bands of N, O and F, is left out, so its count can be short.", "Energies are from the valence-band top, and states are counted down to −12 eV, or −17 for Rb 4p. A shell may have gaps between its marks, so its centre is a mean and needn't be a level. Weight in a distant band can pull a mark far out, and the centre too.", "The shares of the highest filled and the lowest empty state are means over any states that are degenerate with them. Those within 0.3 eV can differ, since a flatter band nearby can outweigh that state.", "The rest of the states lies in shells that aren't named, such as most elements' outer s, or in no orbital, as between the atoms. Most metals' empty p shells aren't projected on, so their neighbours' counts and shares take in part of that weight.", "The d shell of La is wide enough to take in part of the neighbours' states, so its weight in the filled states can be too high.", "The f shell of La is empty in the free atom, so its count is mixed in from other states, and its weight in the filled states depends much on the projection.", "r²SCAN puts the empty f levels of La too low, so their share of the lowest empty states can be too high.", "These states are calculated without spin–orbit coupling, which would split Rb 4p.", "The remaining notes are on the crystal's structure and ground state.", "The gap of a halide in r²SCAN is typically 25 to 35% too narrow, by our tests."], "structure": {"cell": {"a": 6.466, "b": 3.858, "c": 16.136}, "sites": [["Rb", "4c", 0.2237, 0.25, 0.2009], ["La", "4c", 0.2519, 0.25, 0.9413], ["F", "4c", 0.0957, 0.25, 0.8108], ["F", "4c", 0.1085, 0.25, 0.3692], ["F", "4c", 0.1344, 0.25, 0.5375], ["F", "4c", 0.4997, 0.25, 0.4436]], "relaxed_in": "r²SCAN", "starting_structure": "a measured one from the Crystallography Open Database"}, "values": {"filled_shells": {"Rb 4p": {"electrons_per_atom": 6.0, "centre_eV": -6.65, "lower_mark_eV": -7.0, "upper_mark_eV": -6.2}, "La 5d": {"electrons_per_atom": 0.9, "centre_eV": -1.86, "lower_mark_eV": -2.5, "upper_mark_eV": -0.8}, "La 4f": {"electrons_per_atom": 0.2, "centre_eV": -1.13, "lower_mark_eV": -2.0, "upper_mark_eV": -0.4}, "F 2p": {"electrons_per_atom": 5.6, "centre_eV": -1.01, "lower_mark_eV": -2.2, "upper_mark_eV": -0.2}}, "shares_within_0.3_eV_of_the_valence_band_top_percent": {"F 2p": 97, "La 5d": 1, "the rest": 2}, "shares_within_0.3_eV_of_the_conduction_band_bottom_percent": {"La 4f": 97, "La 5d": 2, "F 2p": 1, "the rest": 1}, "shares_of_the_highest_filled_state_percent": {"F 2p": 97, "the rest": 3}, "shares_of_the_lowest_empty_state_percent": {"La 4f": 98, "La 5d": 1, "F 2p": 1}}, "ground_state": {"method": "r²SCAN", "program": "our DFT code", "energy_above_hull_meV_per_atom": 0, "magnetic_order": "none"}, "notes_on_the_results": {"notes": ["The highest energy at which Rb 4p holds most of the states is −6.27 eV, and the next band begins 3.65 eV above that."]}, "run_times": {"this_property": ["Our DFT code, r²SCAN single point with density of states (24 atoms, 84 k-points, 504-point k-mesh for the density of states): 40 s on 16 vCPUs (AMD EPYC)."]}}